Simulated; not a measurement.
{"formula": "NaY(BH4)4", "space_group": "C222_1", "property": "lattice thermal conductivity", "of": {"temperature_K": 600}, "method": {"name": "the phonons' Boltzmann equation by relaxation times, with three-phonon and isotope scattering, and wave-like tunnelling between branches, on forces from r²SCAN", "program": "The DFT code and phono3py 4.13, with our own scripts for the force constants", "known_error": "In our tests near 300 K, some in PBEsol, crystals that were too anharmonic for this method or had imaginary modes came out at 0.3 to 4 times the measured value."}, "notes": ["The crystal is taken as perfectly ordered, and any mixing of its elements on one kind of site, as in a solid solution, would usually lower the conductivity, and greatly if their masses differ widely.", "Hydrogen's zero-point motion is large, and its effect on the force constants is left out. An element's sites are numbered in the order in which the structure lists them.", "Wavevectors q are in the reciprocal axes of the conventional cell.", "The remaining notes are on the crystal's structure and ground state.", "The gap in r²SCAN is typically 20 to 30% too narrow, by our tests."], "caution": "Some of these results are doubtful; see the notes after them.", "structure": {"cell": {"a": 8.561, "b": 12.145, "c": 9.133}, "sites": [["Na", "4a", 0.0645, 0, 0], ["Y", "4b", 0, 0.6547, 0.25], ["B", "8c", 0.0019, 0.2276, 0.9698], ["B", "8c", 0.2382, 0.4614, 0.7508], ["H", "8c", -0.0003, 0.1729, 0.4211], ["H", "8c", 0.0314, 0.3241, 0.9998], ["H", "8c", 0.102, 0.1976, 0.8807], ["H", "8c", 0.125, 0.2255, 0.5942], ["H", "8c", 0.1411, 0.4948, 0.8395], ["H", "8c", 0.1438, 0.0149, 0.7433], ["H", "8c", 0.1755, 0.466, 0.6291], ["H", "8c", 0.236, 0.1362, 0.2764]], "relaxed_in": "r²SCAN", "starting_structure": "a calculated one from the Materials Project"}, "values": {"conductivity_W_per_m_K": null}, "ground_state": {"method": "r²SCAN", "program": "dft", "energy_above_hull_meV_per_atom": 14, "magnetic_order": "none"}, "notes_on_the_results": {"notes": ["The conductivity isn't settled, since the fitted force constants give imaginary phonons, among them one of 20i cm⁻¹ at q = (0, 2/3, 0) (in the Brillouin zone of C222_1), moving the atoms mostly along a, with 48% of its kinetic energy on Y, 30% on B (18% on B2 and 12% on B1), 12% on H and 10% on Na, so the crystal may be unstable at 0 K in this method, though the error from the fit or the k-points can be as large in a soft mode.", "With the imaginary modes simply left out, phono3py gives 1.7 W/(m K) at 600 K, as a mean over directions, with principal values from 1.6 to 1.7. That is by relaxation times and tunnelling, and without four-phonon scattering. It may be far off, and counts as no value. In our test in DFT, five real crystals with modes of up to 110i cm⁻¹ came out at 0.3 to 1.9 times their measured conductivities.", "Its harmonic spectrum, by frozen waves, leaves it unsettled whether any mode is imaginary. The lowest came out at 19i cm⁻¹ at q = (0, 2/3, 0)."]}, "run_times": {"this_property": ["Drawing of randomly displaced supercells: 6 s on 4 vCPUs (AMD EPYC).", "r²SCAN single point, 74 runs: from 5 s (132 atoms, 4 k-points) to 24 s (220 atoms, 4 k-points) on 16 vCPUs, summing to 16 min.", "r²SCAN DFPT permittivity and Born charges with their ground state (44 atoms, 3×3×3 k-mesh, further k-points of its own for the field's response): 13 s on 16 vCPUs (AMD EPYC).", "phono3py, harmonic phonons, after a fit of force constants to given forces (44 atoms, 90 q-points): 13 min on 16 vCPUs (AMD EPYC).", "phono3py, phonon Boltzmann transport by relaxation times with three-phonon scattering, after a fit of force constants to given forces (44 atoms, 90 q-points): 15 min on 16 vCPUs (AMD EPYC).", "Together these used 12 vCPU-hours."]}}